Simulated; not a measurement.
{"formula": "MoRh2Zn2", "space_group": "Cmmm", "property": "Bader charges", "method": {"name": "r²SCAN, with Bader's analysis of the density", "program": "our DFT code", "known_error": "In our tests on over 100 crystals, our DFT code's and VASP's mean charges of an element differed by 0.01 e in the median, and by about 0.3 e at most, in perchlorates, where our DFT code's match a calculation with all the electrons."}, "notes": ["A Bader charge is not an oxidation state: in a salt it's usually smaller, and in an alloy it also counts how the atoms share the space.", "Our own script averages the atoms' charges, and gives any maximum of the density on a bond between two like atoms of a non-metal or metalloid to those atoms.", "Electrons between the atoms, as in an electride, count as an atom's unless the density has a maximum there."], "structure": {"cell": {"a": 2.786, "b": 18.661, "c": 2.801}, "sites": [["Mo", "2a", 0, 0, 0], ["Rh", "4j", 0, 0.4022, 0.5], ["Zn", "4i", 0, 0.1895, 0]], "relaxed_in": "r²SCAN", "starting_structure": "a calculated one from the Alexandria database"}, "values": {"mean_charges_e": {"Mo": 0.78, "Rh": -0.61, "Zn": 0.22}, "mean_basin_volumes_Å3": {"Mo": 13.1, "Rh": 15.9, "Zn": 13.9}}, "ground_state": {"method": "r²SCAN", "program": "our DFT code", "energy_above_hull_meV_per_atom": 113, "magnetic_order": "none"}, "run_times": {"this_property": ["Our DFT code, r²SCAN single point with Bader charges (5 atoms, 1,440 k-points): 42 s on 4 vCPUs (Intel Xeon)."]}}